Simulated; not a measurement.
{"property": "capture of carriers at a defect's level", "host": "β-Si₃N₄", "formula": "Si3N4", "space_group": "P6_3/m", "defect": "Ge on a site of N", "symbol": "Ge_N", "level": "(+1/0)", "lies_on": "site 1 of N's 2 kinds (3 Si at a mean 1.73 Å in the crystal)", "series": ["Capture at the levels of Ge_N in β-Si₃N₄", "Capture at the (+1/0) level of Ge_N in β-Si₃N₄, alone and with a neighbouring defect", "Capture at the (+1/0) level of defects on a site of N in β-Si₃N₄", "Capture at the (+1/0) level of Ge on an anion's site, in several hosts"], "method": "Every value is calculated by DFT, and not measured, in our plane-wave PAW DFT code. Each is under its method's name: the screened hybrid HSE06; DD-r²SCAN, which is r²SCAN with a share of 1/ε∞ = 0.248 of unscreened exact exchange; the middle-range hybrid HISS; or plain r²SCAN, whose gap is too narrow. The cell has 168 sites, on r²SCAN's lattice, with one mean-value k-point and smooth cutoffs centred on 480 eV (HSE06 and HISS) and 510 eV (DD-r²SCAN and r²SCAN). Each charge's start came from a search of many sites, shapes and spins in r²SCAN and HSE06. HSE06 relaxed those starts. To find two states that a downhill path joins, one charge's structure is then given the other charge and relaxed. Each method relaxed both states at those spins, and followed each along the line through the minima, with closed shells kept unpolarised. Lower electronic states were searched for at both minima's structures, and not at the other points. The points take a looser SCF tolerance than the default, which moved a test's energy by under 0.2 meV. Where the carrier leaves its orbital on the defect, the difference of the two curves is extended as a straight line. Levels have Kumagai and Oba's correction (Phys. Rev. B 89, 195205), and count from that method's own band edges. The ions beyond the cell are added, as a second vibration that a point charge displaces, to the relaxation energies, Huang–Rhys factors, light, barriers and cross-sections. Cross-sections follow Alkauskas, Yan and Van de Walle (Phys. Rev. B 90, 075202), on each method's anharmonic curves. All take HSE06's electron–phonon coupling with the bands within 26 meV of the edge, uncorrected for the cell's charge, and a point charge's Sommerfeld factor at HSE06's harmonic mean mass. That analysis is by our own code. There is no spin–orbit coupling, dispersion term, vibrational entropy or narrowing of the gap by vibrations.", "lab_check": {"result": "This kind missed most of the marks that were set before it was compared with measurements. Only its levels passed. The figures are HSE06's, mostly for Si, Ge and GaN, and no gate oxide or silicon nitride was checked.", "levels": "Passed in HSE06 and DD-r²SCAN, and missed in the other two. 55 of 57 were found, and missed by 0.13 eV on average (10% of the gap), and by up to 0.67. DD-r²SCAN's missed by 0.13, HISS's by 0.18 and r²SCAN's by 0.28. Differences within a host missed by 0.14 eV, which is 90% of their mean size, though those over 0.2 eV had the right sign in 93% of pairs. The only three in oxides (Ga₂O₃ and ZnO) were all about 0.4 eV too shallow (34 to 71% of their depth). HSE06's gaps of GaN and AlN are 8% too narrow, and the other hybrids' 5 to 16% too wide. Oxides' gaps may be further off.", "relaxation_energies": "Missed. 20 were too large by 0.17 eV on average (53% of the measured mean), as an offset and not a factor, and the other hybrids' were larger still. In GaN about 0.07 eV of that comes from how the measured ones are defined. Changes within a host were good to 28%, and those over 0.1 eV had the right sign in 96% of pairs. Ten phonon energies were 37% too low, largely as they leave out the ions beyond the cell.", "light": "Missed. All 16 energies were too low, by 0.45 eV on average (17%; DD-r²SCAN's missed by 12% and HISS's by 11%) and by up to 1.3 in ZnO, though changes over 0.2 eV within a host all had the right sign. Ten widths in GaN were within 11% on average, but their order was unreliable.", "cross_sections": "Missed badly. 30 of 44 got a value. The 16 that release under three times their relaxation energy were off by a median factor of 10, and by up to 10⁵. The other 14 were off by a median factor of about 6,000, and by up to 10¹⁰ or more, nearly all too low, as were all 7 at attractive centres.", "barriers": "Missed. The cross-sections' own had a value for only 11, which missed by 0.02 eV on average, or as much as their size. Of the 16 classical barriers on the curves, 8 were under 0.1 eV, and the rest were 0.12 to 2.3 eV. So a high barrier or a small cross-section here doesn't show that the real capture is slow."}, "known_error": "A random sample, of 69 levels of 25 defects, was repeated in HSE06 in a cell about twice as large, at one k-point. In gaps over 2 eV the levels moved by 0.3% of the gap on average, the relaxation energies by 1.5% of their mean and the barriers by 5% of theirs. In narrower gaps those were 1.3%, 7% and 27%, the last mostly in a few cases. Cross-sections typically moved under twofold, but at worst by over 10⁵ (in Ge). By the later, fuller set of those repeats, about one in nine distances between the minima, and one in seven Huang–Rhys factors, moved by 10% or more. Searching 26 crossings in all coordinates changed their barriers by about 20% of their mean, and lowered 5 by over 0.1 eV. In a small cell, VASP's HSE06 repeated 172 sums of the two relaxation energies to 0.3% of their mean in the wider gaps, and to 0.5% in the narrower. In one more it ended in another electronic state, and was 55% higher. A barrier that rests on an extended curve is rough. Searching 47 defects again, with three times the random moves, found a state that was over 0.1 eV lower at 5 of their 154 stable charges (3%), all in oxides.", "definitions": "Q is the mass-weighted distance along the straight line from the higher charge's minimum (x = 0) to the lower's (x = 1). A charge's relaxation energy is its energy at the other's structure above its own minimum. Its phonon energy is from the cell's curvature along Q about that minimum, and its Huang–Rhys factor counts the phonons in its relaxation. A barrier on the curves is the least classical energy at which the two states meet, with the carrier at its band's edge. Tunnelling or a crossing off the line can make a real activation energy far lower, and a repulsive centre's field adds to it. Marcus's is (released − λ)²/4λ, for the mean relaxation energy λ, where the two are within twofold. A capture is inverted if it releases more than the final charge's relaxation energy. Light's energies are vertical ones, between the level and that band's edge. They're given where they lie in the gap and both charges keep the carrier on the defect, and don't show that it glows. A width is at half height, for a Gaussian. It takes one vibration along the line for all those in the cell, and so is narrower than they would give wherever soft and stiff ones both take part. A cross-section is for direct capture by many phonons alone, into one final structure, and is the coefficient over √(3kT/m), with the density-of-states mass. It leaves out capture through excited or hydrogen-like states, other vibrations, Auger capture and light, so a real one can be far larger. The carrier is taken to be in its band, though many oxides trap holes by themselves. A host's atom between the sites, with an empty site beside it, has sometimes just swung aside by about 1 Å, with its bonds whole. A small v is a vacancy.", "notes_with_values_in_HSE06_unless_they_name_another_method": ["Some of these results are doubtful; see the notes after them."], "band_gap_eV": {"HSE06": 5.77, "DD-r²SCAN": 6.95, "HISS": 6.62, "r²SCAN": 4.99}, "level_above_valence_band_eV": {"HSE06": 3.45, "DD-r²SCAN": 3.93, "HISS": 3.96, "r²SCAN": 2.75}, "distance_between_the_minima_u½Å": {"HSE06": 3.81, "DD-r²SCAN": 3.85, "HISS": 3.86, "r²SCAN": 3.69}, "longest_move_of_an_atom_Å": {"HSE06": 0.4, "DD-r²SCAN": 0.41, "HISS": 0.41, "r²SCAN": 0.39}, "part_of_each_relaxation_energy_from_ions_beyond_the_cell_eV": 0.21, "states": [{"charge": 1, "net_spin_μB": 0, "structure_in_HSE06": "One Ge lies 0.41 Å from a 3-fold site of N, with 1 N at 2.13 Å and 3 Si at 2.20 Å.", "relaxation_energy_eV": {"HSE06": 1.02, "DD-r²SCAN": 1.05, "HISS": 1.07, "r²SCAN": 0.97}, "phonon_energy_meV": {"HSE06": 32, "DD-r²SCAN": 33, "HISS": 33, "r²SCAN": 31}, "Huang_Rhys_factor": {"HSE06": 27.0, "DD-r²SCAN": 28.0, "HISS": 28.0, "r²SCAN": 26.0}}, {"charge": 0, "net_spin_μB": 1, "structure_in_HSE06": "One Ge lies on a 3-fold site of N, with 3 Si at 2.14 Å.", "relaxation_energy_eV": {"HSE06": 1.38, "DD-r²SCAN": 1.51, "HISS": 1.55, "r²SCAN": 1.36}, "phonon_energy_meV": {"HSE06": 24, "DD-r²SCAN": 25, "HISS": 26, "r²SCAN": 25}, "Huang_Rhys_factor": {"HSE06": 50.0, "DD-r²SCAN": 53.0, "HISS": 54.0, "r²SCAN": 47.0}}], "electron_capture": {"reaction": "Ge_N(+1) + e⁻ → Ge_N(0)", "centre": "attractive", "energy_released_eV": {"HSE06": 2.31, "DD-r²SCAN": 3.02, "HISS": 2.66, "r²SCAN": 2.24}, "barrier_rests_on_an_extended_curve_in": "HSE06 and r²SCAN", "Marcus's_barrier_eV": {"HSE06": 0.26, "DD-r²SCAN": 0.59, "HISS": 0.35, "r²SCAN": 0.25}, "emitted_light_eV": {"HSE06": 0.94, "DD-r²SCAN": 1.51, "HISS": 1.11, "r²SCAN": 0.88}, "its_width_at_0_K_eV": {"HSE06": 0.55, "DD-r²SCAN": 0.58, "HISS": 0.59, "r²SCAN": 0.55}, "absorbed_light_that_frees_the_carrier_eV": {"HSE06": 3.33, "DD-r²SCAN": 4.08, "HISS": 3.73, "r²SCAN": 3.21}, "doubts_on_the_cross_section": "With the coupling at Ge_N(+1) instead, HSE06 gives 2.8e-16 cm². An attractive centre often captures much faster through its hydrogen-like states.", "direct_multiphonon_cross_section_at_300_K_cm²": {"HSE06": 4.9e-15, "DD-r²SCAN": 9.1e-18, "HISS": 1.2e-15, "r²SCAN": 8.4e-15}, "its_range_among_the_hybrids_in_decades": 2.7, "in_HSE06": {"coupling_eV_per_u½Å": 0.043, "coupling_taken_at": "Ge_N(0)", "Sommerfeld_factor_at_300_K": 14.0, "coefficient_at_300_K_cm³_per_s": 6.7e-08, "cross_section_cm²": {"150 K": 5e-15, "450 K": 6.1e-15}, "its_activation_energy_near_300_K_eV": 0.01}}, "hole_capture": {"reaction": "Ge_N(0) + h⁺ → Ge_N(+1)", "centre": "neutral", "energy_released_eV": {"HSE06": 3.45, "DD-r²SCAN": 3.93, "HISS": 3.96, "r²SCAN": 2.75}, "barrier_on_the_curves_eV": {"HSE06": "not found, as the level stops moving", "DD-r²SCAN": "not found, as the level stops moving", "HISS": "not found, as the level stops moving", "r²SCAN": "not found, as the level stops moving"}, "Marcus's_barrier_eV": {"HSE06": 1.06, "DD-r²SCAN": 1.37, "HISS": 1.34, "r²SCAN": 0.54}, "emitted_light_eV": {"HSE06": 2.43, "DD-r²SCAN": 2.88, "HISS": 2.89, "r²SCAN": 1.78}, "its_width_at_0_K_eV": {"HSE06": 0.44, "DD-r²SCAN": 0.44, "HISS": 0.45, "r²SCAN": 0.44}, "absorbed_light_that_frees_the_carrier_eV": {"HSE06": 4.83, "DD-r²SCAN": 5.44, "HISS": 5.52, "r²SCAN": 4.11}, "no_cross_section": "The curves give none."}, "agreement_between_methods": {"the_level_lies": {"in the gap's upper half": "HSE06, DD-r²SCAN, HISS and r²SCAN"}, "the_electron's_capture_is": {"inverted": "HSE06, DD-r²SCAN, HISS and r²SCAN"}, "the_hole's_capture_is": {"inverted": "HSE06, DD-r²SCAN, HISS and r²SCAN"}, "range_of_λ_among_the_hybrids_as_percent_of_its_mean": 9}, "atoms_in_HSE06": {"orbital_that_takes_the_carrier": "By Löwdin's projections at x = 0.5 and one k-point, which can make like atoms differ, it has 58% on Ge1 (mostly p), 13% on N1 (mostly p) and 5% on N2 (mostly p), and 1% on the half of the atoms that is furthest from the defect.", "bonds_and_near_distances_that_change_most_Å_from_+1_to_0": ["N1–Ge1 2.133 → 2.835", "Si4–N1 1.847 → 1.762", "Si6–N1 1.847 → 1.762", "Si5–N1 1.847 → 1.762", "Si2–Ge1 2.200 → 2.144", "Si3–Ge1 2.200 → 2.144"], "columns": "atom | place at x = 0, in Å from the defect's middle | move to x = 1, in Å | moments at x = 0 and 1, in μB | Bader charges likewise", "nearest_atoms": ["Ge1 | 0.00 0.00 0.00 | 0.00 0.00 0.40 | 0.00 0.45 | -1.17 -1.72", "N1 | 0.00 0.00 -2.13 | 0.00 0.00 -0.30 | 0.00 0.08 | -2.23 -2.37", "Si1 | -1.97 -0.90 0.39 | 0.02 0.01 0.01 | 0.00 0.05 | 2.99 2.98", "Si2 | 0.20 2.15 0.39 | 0.00 -0.02 0.01 | 0.00 0.05 | 2.99 2.98", "Si3 | 1.76 -1.25 0.39 | -0.02 0.01 0.01 | 0.00 0.05 | 2.99 2.98", "Si4 | 0.21 1.81 -2.45 | 0.00 -0.06 -0.02 | 0.00 0.01 | 3.17 3.18", "Si5 | 1.46 -1.08 -2.45 | -0.05 0.03 -0.02 | 0.00 0.01 | 3.17 3.18", "Si6 | -1.67 -0.72 -2.45 | 0.05 0.03 -0.02 | 0.00 0.01 | 3.17 3.18", "N2 | 0.00 0.00 3.12 | 0.00 0.00 0.12 | 0.00 0.08 | -2.36 -2.37"]}, "curves_in_HSE06": {"columns": "x | Q in u½Å | the cell's energy in eV above its own minimum, of Ge_N(+1) | of Ge_N(0). Brackets mark a point that the curve leaves out, as one charge's electrons are changing their state there or before it, and a dash one that wasn't obtained.", "points": ["-0.78 | -2.97 | 2.689 | –", "-0.64 | -2.43 | 1.472 | (3.651)", "-0.47 | -1.79 | 0.642 | (2.710)", "-0.34 | -1.29 | 0.285 | (2.183)", "0.00 | 0.00 | 0.000 | 1.171", "0.25 | 0.95 | 0.085 | 0.638", "0.50 | 1.90 | 0.279 | 0.274", "0.75 | 2.86 | 0.528 | 0.066", "1.00 | 3.81 | 0.814 | 0.000", "1.36 | 5.19 | 1.291 | 0.128", "1.79 | 6.81 | 1.985 | 0.589", "2.22 | 8.47 | 2.912 | 1.400", "2.67 | 10.18 | 4.172 | 2.614"]}, "host_crystal": {"primitive_cell_Å": ["0.0000 0.0000 -2.9061", "3.8027 -6.5865 0.0000", "-7.6055 0.0000 0.0000"], "supercell_matrix": [[0, 2, 1], [0, 1, -1], [-4, -1, 0]], "nearest_image_Å": 13.2, "means_over_directions_in_r²SCAN": {"optical_permittivity": 4.02, "static_permittivity": 7.75, "mean_longitudinal_optical_phonon_meV": 130}, "masses_of_one_band_and_valley_in_HSE06": {"electron": {"density_of_states": 0.71, "harmonic_mean": 0.47}, "hole": {"density_of_states": 1.0, "harmonic_mean": 0.96}}}, "notes_on_the_results": {"notes_with_values_in_HSE06_unless_they_name_another_method": ["Ge_N(0) is never the lowest charge (a negative U), by at least 0.35 eV: +1 and -1 are equal at 3.10 eV from the valence band's edge, though their lowest states and its own aren't all on one kind of site.", "In HSE06, DD-r²SCAN, HISS and r²SCAN the level stops moving along the line before it reaches the valence band. An excited state, which an extended curve may follow, or other motions could still take it there, so this doesn't show that holes are captured slowly."]}, "run_times": ["HSE06 relaxation and search for lower electronic states in our DFT code, 3 runs (168 atoms): 15 to 26 s each on one H200.", "HSE06 in our DFT code: both charges' relaxations, the points of both curves, and the searches for lower electronic states (168 atoms): 105 s on one H200.", "HSE06 relaxation of the perfect supercell, and band edges in the primitive cell, in our DFT code (168 atoms): 27 s on one H200.", "HSE06 electron–phonon couplings with the band edges in our DFT code (168 atoms): 93 s on one H100.", "DD-r²SCAN in our DFT code: both charges' relaxations, the points of both curves, and the searches for lower electronic states (168 atoms): 146 s on one H200.", "DD-r²SCAN relaxation of the perfect supercell, and band edges in the primitive cell, in our DFT code (168 atoms): 17 s on one H200.", "HISS in our DFT code: both charges' relaxations, the points of both curves, and the searches for lower electronic states (168 atoms): 178 s on one H100.", "HISS relaxation of the perfect supercell, and band edges in the primitive cell, in our DFT code (168 atoms): 37 s on one H200.", "r²SCAN in our DFT code: both charges' relaxations, the points of both curves, and the searches for lower electronic states (168 atoms): 366 s on 32 vCPUs (AMD EPYC).", "r²SCAN relaxation of the perfect supercell, and band edges in the primitive cell, in our DFT code (168 atoms): 12 s on 32 vCPUs (AMD EPYC)."]}